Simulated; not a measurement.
{"formula": "Ni12CuSb3", "space_group": "P4/mmm", "property": "electric field gradients and quadrupole couplings", "method": {"name": "r²SCAN", "program": "our DFT code", "known_error": "In our tests on 74 crystals, none a known magnet or with a U, 83 quadrupole couplings lay typically 10% from the measured ones, but small ones can be far off, and in four salts with nearly degenerate d orbitals Fe's Mössbauer splittings were mostly 1.6 to 3 times too large."}, "notes": ["The gradients are for atoms at rest. Vzz is the tensor's principal value of largest size. A coupling is the size of eQVzz/h, for the isotope's tabulated quadrupole moment Q (Stone, IAEA, INDC(NDS)-0833, 2021). A site's number counts its element's sites in the structure's order.", "Spin–orbit coupling is left out, which can move the gradients at and beside Sb. In our tests it moved some heavy elements' by next to nothing, and Bi's in Bi₂Se₃ by over half.", "The gradients are those of the magnetic state, whose order, uneven filling of the orbitals or slight distortion can give a site a gradient or an asymmetry that the structure's symmetry forbids. Where it makes a site's atoms differ, the largest is given. An NQR line leaves out the hyperfine field of that order, which would split it.", "The remaining notes are on the crystal's structure and ground state.", "r²SCAN can give a metal moments that are too large, or that the real one lacks, and can choose the wrong order."], "caution": "Some of these results are doubtful; see the notes after them.", "structure": {"cell": {"a": 3.672, "c": 14.361}, "sites": [["Ni", "1a", 0, 0, 0], ["Ni", "1b", 0, 0, 0.5], ["Ni", "2g", 0, 0, 0.2476], ["Ni", "4i", 0, 0.5, 0.1138], ["Ni", "4i", 0, 0.5, 0.3718], ["Cu", "1c", 0.5, 0.5, 0], ["Sb", "1d", 0.5, 0.5, 0.5], ["Sb", "2h", 0.5, 0.5, 0.2383]], "relaxed_in": "r²SCAN", "starting_structure": "a calculated one from the Alexandria database"}, "values": {"sites": {"Ni1": {"Vzz_1e21_V_per_m2": 3.02, "asymmetry": 0.0, "isotope": "61Ni", "quadrupole_coupling_size_MHz": 11.8, "highest_NQR_line_MHz": 5.92}, "Ni2": {"Vzz_1e21_V_per_m2": -5.35, "asymmetry": 0.0, "isotope": "61Ni", "quadrupole_coupling_size_MHz": 21.0, "highest_NQR_line_MHz": 10.5}, "Ni3": {"Vzz_1e21_V_per_m2": -5.59, "asymmetry": 0.0, "isotope": "61Ni", "quadrupole_coupling_size_MHz": 21.9, "highest_NQR_line_MHz": 10.9}, "Ni4": {"Vzz_1e21_V_per_m2": -1.38, "asymmetry": 0.7, "isotope": "61Ni", "quadrupole_coupling_size_MHz": 5.4, "highest_NQR_line_MHz": 2.91}, "Ni5": {"Vzz_1e21_V_per_m2": -5.38, "asymmetry": 0.01, "isotope": "61Ni", "quadrupole_coupling_size_MHz": 21.1, "highest_NQR_line_MHz": 10.5}, "Cu": {"Vzz_1e21_V_per_m2": 1.66, "asymmetry": 0.0, "Vzz_axis": "along c", "isotope": "63Cu", "quadrupole_coupling_size_MHz": 8.85, "highest_NQR_line_MHz": 4.43}, "Sb1": {"Vzz_1e21_V_per_m2": 0.6, "asymmetry": 0.0, "isotope": "121Sb", "quadrupole_coupling_size_MHz": 7.89, "highest_NQR_line_MHz": 2.37}, "Sb2": {"Vzz_1e21_V_per_m2": 1.2, "asymmetry": 0.0, "isotope": "121Sb", "quadrupole_coupling_size_MHz": 15.7, "highest_NQR_line_MHz": 4.71}}}, "ground_state": {"method": "r²SCAN", "program": "our DFT code", "energy_above_hull_meV_per_atom": 34, "magnetic_order": "ferromagnetic", "kind_of_order_is_decided_in_this_method": false}, "notes_on_the_results": {"notes": ["By Löwdin's projections, Cu's d orbitals hold 9.75 electrons, and dxy + dx²−y² − (dxz + dyz)/2 − dz² is +0.01, with z along the axis of Vzz. These counts move charge from anions to cations, so they compare only between sites with like neighbours, and to about 0.03 electron. A positive imbalance makes Vzz more positive, but uneven p orbitals, which aren't counted, often outweigh it.", "The gradient at Ni1, Ni2, Ni3, Ni4 and Ni5 is less sure than the known error says. In our repeats of gradients over 0.3 × 10²¹ V/m² that passed our other checks, our DFT code's and VASP's sizes differed by over a quarter at 17 of 48 sites of Ni and 12 of 44 of Ir, against 4% of all others.", "At Ni1, Ni2, Ni3, Ni4, Ni5, Sb1 and Sb2, a coarser mesh of k-points may change the gradient by up to a quarter, or by 0.04 × 10²¹ V/m² where it is small.", "The remaining notes are on the crystal's structure and ground state.", "The magnetic order is undecided, since the lowest states are too close to rank with confidence."]}, "run_times": {"this_property": ["Our DFT code, r²SCAN single point with electric field gradients, 2 runs (16 atoms, spin-polarised): 91 s (484 k-points) and 3.8 min (972 k-points) on 16 vCPUs (Intel Xeon).", "Our DFT code, r²SCAN single point (16 atoms, 1,296 k-points, spin-polarised): 6.0 min on 16 vCPUs (Intel Xeon).", "Together these used 3.0 vCPU-hours."]}}